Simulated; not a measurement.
{"formula": "C12H8FeN10", "space_group": "C2/m", "property": "band gap under pressure", "method": {"name": "r²SCAN+rVV10, from cells of slightly less and more volume with the shape and atoms relaxed, at 0 K", "program": "dft", "known_error": "In our tests of r²SCAN on nine mostly stiff crystals without moments, the gap's dE/d ln V was on average 1.0 eV from the measured one and its dE/dP 7 meV per GPa, though a soft crystal's error per GPa can be many times that."}, "notes": ["Its molecules, chains or layers are only weakly bound to one another, so the modulus, and any slope per GPa, is rough.", "The remaining notes are on the crystal's structure and ground state.", "The gap in r²SCAN+rVV10 is typically 20 to 30% too narrow, by our tests."], "caution": "Some of these results are doubtful; see the notes after them.", "structure": {"cell": {"a": 16.373, "b": 7.068, "c": 6.186, "beta": 106.56}, "sites": [["Fe", "2a", 0, 0, 0], ["C", "4i", 0.1249, 0, 0.7529], ["C", "4i", 0.2048, 0, 0.7173], ["C", "4i", 0.2586, 0, 0.1149], ["C", "4i", 0.2746, 0, 0.9059], ["C", "8j", 0.0541, 0.3427, 0.3058], ["N", "4i", 0.114, 0, 0.9596], ["N", "4i", 0.1809, 0, 0.1418], ["N", "4i", 0.4187, 0, 0.5894], ["N", "8j", 0.0336, 0.1967, 0.2207], ["H", "4i", 0.0673, 0, 0.6141], ["H", "4i", 0.2092, 0, 0.5454], ["H", "4i", 0.3101, 0, 0.2708], ["H", "4i", 0.3393, 0, 0.895]], "relaxed_in": "r²SCAN+rVV10", "starting_structure": "a measured one from the Crystallography Open Database"}, "values": {"gap_slope_with_pressure_meV_per_GPa": 31.1, "gap_slope_with_log_volume_eV": -0.59, "least_direct_gap_slope_with_log_volume_eV": -0.76, "hydrostatic_bulk_modulus_GPa": 19.1}, "ground_state": {"method": "r²SCAN+rVV10", "program": "dft", "energy_above_hull_meV_per_atom": 322, "band_gap_eV": 1.59, "magnetic_order": "none"}, "notes_on_the_results": {"notes": ["With 2% less and more volume (steps of 0.02 in ln V), and the shape and atoms relaxed, the pressure changes by +0.42 and −0.34 GPa, which is a bulk modulus of 19.1 GPa. Each 1% of volume changes a by 0.59%, b by 0.23% and c by 0.29%, and the angles too.", "The r²SCAN+rVV10 gap changes by +14 meV when squeezed and by −10 meV when stretched, so dE/d ln V is −0.59 eV and dE/dP is 31.1 meV per GPa.", "The least direct gap changes by +16 meV when squeezed and by −14 meV when stretched, so its dE/d ln V is −0.76 eV and its dE/dP is 39.9 meV per GPa.", "A slope of under 1 eV in the volume is within the method's error, so even its sign is unsure.", "The remaining notes are on the crystal's structure and ground state.", "Its volume ends 12% smaller than in the measured structure from which it began. The calculation leaves out thermal and zero-point expansion.", "An atom of Fe has a shortest bond of 1.92 Å, against 2.15 in the starting structure. So it may have ended in a lower spin state than the real crystal's, and then the structure, moments and gap aren't the real one's."]}, "run_times": {"this_property": ["r²SCAN+rVV10 relaxation in a fixed cell, 9 runs (31 atoms, 120 k-points): from 18 s (2 steps) to 41 s (8 steps) on 16 vCPUs (AMD EPYC), summing to 4.2 min.", "r²SCAN+rVV10 single point with band energies, 3 runs (31 atoms, 32 k-points, bands at 48 k-points): 10 s each on 16 vCPUs (AMD EPYC), summing to 30 s.", "Together these used 75 vCPU-minutes."]}}